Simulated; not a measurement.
{"formula": "Cu(NH3)5F2·NH3", "space_group": "P2_1", "property": "magnetic ground state among collinear orders", "method": {"name": "r²SCAN+rVV10", "program": "dft", "known_error": "On insulators without a U in our tests, it told rightly whether a magnet has a net moment or is an antiferromagnet in 124 of 135, missed measured ordered moments by 0.4 μB on average, and gave an order to 9 of 22 that really have none. Its competing phases and elements may have used any of our builds. Put on one zero, their energies agreed within 0.13 meV per atom in nine of ten, but about one magnetic run in fifty ended in another state."}, "notes": ["The moments are spins alone, and a site's is that within a sphere whose radius is about 0.4 of its atom's shortest bond.", "A label such as N2 counts that element's sites, in the structure's order.", "Without a U, the gap in r²SCAN+rVV10 of a compound with moments on an open d shell can be several times too narrow."], "caution": "Some of these results are doubtful; see the notes after them.", "values": {"magnetic_order": "antiferromagnetic", "kind_of_order_is_decided_in_this_method": false, "net_moment_μB_per_formula_unit": 0.0, "site_moments_μB": {"Cu": [0.65, -0.65], "N2": [0.04, -0.04], "N4": [0.03, -0.03]}, "list_of_orders": [{"order": "spins opposed in none of the Cu–Cu pairs at 5.88 Å, all at 6.18 Å and all at 7.16 Å", "energy_meV_per_magnetic_atom": -0.6}, {"order": "the ground state's order (spins opposed in all of the Cu–Cu pairs at 5.88 Å, all at 6.18 Å and none at 7.16 Å)", "energy_meV_per_magnetic_atom": -0.5}, {"order": "spins opposed in none of the Cu–Cu pairs at 5.88 Å, half at 6.18 Å and all at 7.16 Å", "energy_meV_per_magnetic_atom": -0.3}, {"order": "spins opposed in none of the Cu–Cu pairs at 5.88 Å, half at 6.18 Å and none at 7.16 Å", "energy_meV_per_magnetic_atom": -0.3}, {"order": "parallel spins", "energy_meV_per_magnetic_atom": 0}]}, "structure": {"cell": {"a": 7.165, "b": 5.977, "c": 9.902, "beta": 111.36}, "sites": [["Cu", "2a", 0.1286, -0.0099, 0.2931], ["N", "2a", 0.0354, 0.7227, 0.649], ["N", "2a", 0.0768, 0.4822, 0.9099], ["N", "2a", 0.1866, 0.6606, 0.2738], ["N", "2a", 0.3411, -0.0041, 0.494], ["N", "2a", 0.35, 0.1524, 0.2075], ["N", "2a", 0.473, 0.1766, 0.8436], ["H", "2a", -0.0017, 0.9474, 0.0219], ["H", "2a", 0.0545, 0.3205, 0.4337], ["H", "2a", 0.0642, 0.5794, 0.203], ["H", "2a", 0.1098, 0.8196, 0.7375], ["H", "2a", 0.1405, 0.6377, 0.9349], ["H", "2a", 0.1358, 0.6365, 0.6164], ["H", "2a", 0.1853, 0.3652, 0.9243], ["H", "2a", 0.2287, 0.58, 0.3716], ["H", "2a", 0.3015, 0.6473, 0.2355], ["H", "2a", 0.3248, 0.8755, 0.5611], ["H", "2a", 0.3133, 0.0859, 0.1059], ["H", "2a", 0.342, 0.1494, 0.5401], ["H", "2a", 0.3677, 0.3199, 0.1989], ["H", "2a", 0.3761, 0.0824, 0.8745], ["H", "2a", 0.3892, 0.2815, 0.7633], ["H", "2a", 0.4448, 0.7727, 0.0703], ["H", "2a", 0.4766, 0.9726, 0.4825], ["H", "2a", 0.4863, 0.0906, 0.2719], ["F", "2a", 0.1785, 0.9417, 0.9263], ["F", "2a", 0.2993, 0.4605, 0.5636]], "relaxed_in": "r²SCAN+rVV10", "starting_structure": "a calculated one from the Materials Cloud three-dimensional crystals database, as copied in the data set Massive Atomic Diversity"}, "ground_state": {"method": "r²SCAN+rVV10", "program": "dft", "energy_above_hull_meV_per_atom": 15}, "notes_on_the_results": {"notes": ["By their coarse meshes of k-points, the list's energies can be several meV off.", "The lowest orders that were compared lie within 1 meV per magnetic atom of each other, so in this method the crystal would order only below about 10 K, if at all, unless other pairs of spins couple more strongly.", "The magnetic order is undecided, since the lowest states are too close to rank with confidence. One of them has a net moment of 1.0 μB per formula unit, and the values are for another. Spins are opposed in all of the Cu–Cu pairs at 5.88 Å and in none at 5.98 Å. The spins form alternating (001) layers, 3.8 to 5.4 Å apart.", "This is the lowest state found from 11 collinear starts. The list's distances and energies, per Cu, are from rougher runs with fewer k-points, on the structure relaxed from parallel spins. With the full k-points, and relaxed only where that promised a gain, this state lies 0.5 meV per Cu below parallel spins. Relaxing this order promised next to no gain, so its structure is the one to which the parallel start relaxed. The order that is lowest in the list has no final run to set against this one, so the pattern of the opposed spins is in doubt. The gap depends on the order: in r²SCAN+rVV10 and on the same k-points, another state, with a net moment of 1.0 μB per formula unit, has a gap that is 0.15 eV narrower. The list leaves out further states, from −0.2 up."]}}